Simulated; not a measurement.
{"formula": "Mg3VIr4", "space_group": "P4/mmm", "property": "electric field gradients and quadrupole couplings", "method": {"name": "r²SCAN", "program": "dft", "known_error": "These runs use the DFT code's usual PAW data, as the ground state did."}, "notes": ["The gradients are for atoms at rest. Vzz is the tensor's principal value of largest size. A coupling is the size of eQVzz/h, for the isotope's tabulated quadrupole moment Q (Stone, IAEA, INDC(NDS)-0833, 2021). A site's number counts its element's sites in the structure's order.", "Spin–orbit coupling is left out, which can move the gradients at and beside Ir. In our tests it moved some heavy elements' by next to nothing, and Bi's in Bi₂Se₃ by over half.", "The gradients are those of the magnetic state, whose order, uneven filling of the orbitals or slight distortion can give a site a gradient or an asymmetry that the structure's symmetry forbids. Where it makes a site's atoms differ, the largest is given. An NQR line leaves out the hyperfine field of that order, which would split it.", "The remaining notes are on the crystal's structure and ground state.", "r²SCAN can give a metal moments that are too large, or that the real one lacks, and can choose the wrong order."], "caution": "Some of these results are doubtful; see the notes after them.", "values": {"sites": {"Mg1": {"Vzz_1e21_V_per_m2": -0.03}, "Mg2": {"Vzz_1e21_V_per_m2": 0.11, "asymmetry": 0.0, "isotope": "25Mg", "quadrupole_coupling_size_MHz": 0.532, "highest_NQR_line_MHz": 0.16}, "V": {"Vzz_1e21_V_per_m2": 1.12, "asymmetry": 0.0, "isotope": "51V", "quadrupole_coupling_size_MHz": 1.41, "highest_NQR_line_MHz": 0.303}, "Ir1": {"Vzz_1e21_V_per_m2": 4.89, "asymmetry": 0.0, "Vzz_axis": "along c", "isotope": "191Ir", "quadrupole_coupling_size_MHz": 96.5, "highest_NQR_line_MHz": 48.2}, "Ir2": {"Vzz_1e21_V_per_m2": -11.0, "asymmetry": 0.0, "Vzz_axis": "along c (towards a neighbouring Ir)", "isotope": "191Ir", "quadrupole_coupling_size_MHz": 218, "highest_NQR_line_MHz": 109}}}, "structure": {"cell": {"a": 3.045, "c": 12.469}, "sites": [["Mg", "1a", 0, 0, 0], ["Mg", "2g", 0, 0, 0.2467], ["V", "1b", 0, 0, 0.5], ["Ir", "2h", 0.5, 0.5, 0.1243], ["Ir", "2h", 0.5, 0.5, 0.3839]], "relaxed_in": "r²SCAN", "starting_structure": "a calculated one from the Alexandria database"}, "ground_state": {"method": "r²SCAN", "program": "dft", "energy_above_hull_meV_per_atom": 74, "magnetic_order": "antiferromagnetic", "kind_of_order_is_decided_in_this_method": false}, "notes_on_the_results": {"notes": ["By Löwdin's projections in the DFT code, Ir1's d orbitals hold 8.58 electrons, and dxy + dx²−y² − (dxz + dyz)/2 − dz² is +0.01, with z along the axis of Vzz; Ir2's d orbitals hold 8.17 electrons, and dxy + dx²−y² − (dxz + dyz)/2 − dz² is −0.11, with z along the axis of Vzz. These counts move charge from anions to cations, so they compare only between sites with like neighbours, and to about 0.03 electron. A positive imbalance makes Vzz more positive, but uneven p orbitals, which aren't counted, often outweigh it.", "The gradient at Ir1 and Ir2 is less sure than the known error says.", "At Mg1, Mg2 and V, a coarser mesh of k-points may change the gradient by up to a quarter, or by 0.04 × 10²¹ V/m² where it is small.", "At Mg1 the asymmetry comes out as 0.00, and 25Mg's coupling and highest NQR line as 0.146 and 0.044 MHz. Only Vzz is given as a value, and it shows only that the gradient is near zero, since in a metal so small a one may be mostly the k-mesh's noise.", "The remaining notes are on the crystal's structure and ground state.", "The crystal lies 74 meV per atom above another structure of this formula, one built by analogy with a form of UMg₃Ir₄, in space group P4/mmm too but with its atoms arranged differently.", "The magnetic order is undecided, since the lowest states are too close to rank with confidence."]}, "run_times": {"this_property": ["r²SCAN single point with electric field gradients, 3 runs (16 atoms, 900 k-points, spin-polarised): 76 s to 3.0 min each on 16 vCPUs (Intel Xeon), summing to 6.0 min.", "r²SCAN search for the lowest filling of the orbitals with electric field gradients (16 atoms, 900 k-points, spin-polarised): 6.7 min on 16 vCPUs (Intel Xeon).", "r²SCAN single point with electric field gradients on a coarser k-mesh as a check (16 atoms, 392 k-points, spin-polarised): 3.1 min on 4 vCPUs (Intel Xeon).", "r²SCAN single point (16 atoms, 392 k-points, spin-polarised): 69 s on 16 vCPUs (Intel Xeon).", "Together these used 3.9 vCPU-hours."]}}